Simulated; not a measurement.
{"formula": "BiCrI6", "space_group": "C2", "property": "refractive index and optical absorption", "method": {"name": "r²SCAN+U+rVV10 by independent particles, moved to HSE06's gap, without excitons, local fields, phonons or spin–orbit coupling", "program": "dft", "known_error": "We have no test on magnets, and in our tests on 54 other crystals with direct gaps over 1.2 eV, it missed the refractive index measured below the gap by 3% on average."}, "notes": ["The onsets share the error of HSE06's gap. In our tests on 44 magnetic insulators of 3d metals, HSE06 missed the measured gap, mostly an edge of absorption, by 0.7 eV on average, and was usually too wide.", "Coordinates of k are in the reciprocal axes of the conventional cell.", "The remaining notes are on the crystal's structure and ground state.", "In our tests on five chlorides and bromides, the gap in r²SCAN with a U was up to 1.5 eV too narrow.", "With spin–orbit coupling a gap in r²SCAN+U+rVV10 is usually too narrow, so it needn't be nearer the real one than the gap without.", "r²SCAN+U+rVV10 can choose the wrong magnetic order, or give one to a crystal that really has none."], "caution": "Some of these results are doubtful; see the notes after them.", "structure": {"cell": {"a": 7.299, "b": 12.67, "c": 7.187, "beta": 109.39}, "sites": [["Bi", "2a", 0, 0, 0], ["Cr", "2a", 0, 0.6671, 0], ["I", "4c", 0.2343, 0.817, 0.2489], ["I", "4c", 0.2266, 0.6705, 0.7603], ["I", "4c", 0.2272, 0.5143, 0.2459]], "relaxed_in": "r²SCAN+U+rVV10 (U = 1 eV on Cr)", "starting_structure": "a calculated one from the Open Quantum Materials Database"}, "values": {"refractive_index_at_long_wavelengths": 2.51, "electronic_permittivity": 6.32, "refractive_index_at_589_nm": 3.04, "refractive_index_at_589_nm_by_polarisation": {"perpendicular to the ab plane": 2.96, "along b": 3.07, "along a": 3.09}, "birefringence_at_long_wavelengths": 0.099, "birefringence_at_589_nm": 0.136, "abbe_number": null, "onset_of_direct_absorption_at_1_per_μm_eV": 2.03, "onset_above_band_gap_eV": 0.28, "onset_of_direct_absorption_at_10_per_μm_eV": 2.32, "direct_absorption_at_589_nm_per_μm": 3.4, "efficiency_of_an_ideal_solar_cell_0.5_μm_thick_by_direct_absorption_percent": 19.1}, "ground_state": {"method": "r²SCAN+U+rVV10", "program": "dft", "energy_above_hull_meV_per_atom": 24, "magnetic_order": "ferromagnetic"}, "notes_on_the_results": {"notes": ["Every transition is moved up by 0.61 eV, which makes the least direct gap 1.93 eV, as in HSE06. The band gap in HSE06 is 1.75 eV, and without phonons nothing is absorbed between the two.", "The transition across r²SCAN+U+rVV10's least direct gap, at a point near k = (0.17, 0.42, 0.22), is weak: its Kane energy 2|p|²/m is 0.02 eV, as a mean over polarisations. The first transition at that point whose mean Kane energy is 1 eV or more lies 1.81 eV higher.", "The polarisations' onsets lie close together: their spread, from where one reaches 1 per μm to where all do, is 0.06 eV.", "Up to 9 eV, the mean ε₂, smoothed by 0.1 eV, has peaks of 3.1 at 2.4 eV and 15 at 4.1 eV.", "Light of 589 nm lies above the direct gap, so the index there is the real part of a complex one, which we haven't tested and which can change fast with the wavelength. The mean index doesn't rise from 656 nm to 486, where it is 2.83 and 2.69, so it has no Abbe number.", "Sunlight (AM1.5G) offers 20.9 mA/cm² above the band gap of 1.75 eV, of which a film 500 nm thick on a mirror, with no reflection at its front, absorbs 14.3 by direct transitions. With only the radiative loss of a perfect absorber with that gap, a film's efficiency would be 19.1%.", "In a magnet one shift for all transitions is crude, and those within an ion's own shell, which colour many such crystals, are missing. Local fields would lower the index and the absorption most for light polarised perpendicular to its layers. In our tests on four layered semiconductors, that index less the one within the layers was 0.2 to 0.6 too high, so a large birefringence may be half the real one, and a small one many times too small or of the wrong sign. If p, d or f levels of Bi and I form a band edge, spin–orbit coupling mixes them, which can brighten a weak or forbidden transition, though not one that parity forbids.", "Spin–orbit coupling, which is left out, narrows the band gap by an estimated 0.17 eV, and may move the onsets by as much. The absorption at 589 nm could then be much stronger."]}, "run_times": {"this_property": ["HSE06 single point with band energies (8 atoms, 3×3×3 k-mesh, bands at 8 k-points, spin-polarised): 71 s on 16 vCPUs (Intel Xeon).", "r²SCAN+U+rVV10 single point with independent-particle optics (8 atoms, 192 k-points, 125 bands, k·p interpolation between the k-points, spin-polarised): 2.1 min on 16 vCPUs (Intel Xeon).", "r²SCAN+U+rVV10 single point with independent-particle optics (8 atoms, 192 k-points, 1 k-point for the optics, 20 empty bands, spin-polarised): 1.9 min on 16 vCPUs (Intel Xeon).", "Together these used 84 vCPU-minutes."]}}